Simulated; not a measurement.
{"formula": "NaCoNbSe3", "space_group": "P2_1/m", "property": "orbital make-up of the electronic states", "method": {"name": "r²SCAN, with Löwdin's projections of the states", "program": "our DFT code", "known_error": "In our tests on 61 crystals, our DFT code and VASP agreed within 0.05 eV on a centre and 1 point on a share nine times in ten, but another choice of orbitals often changes a share by 10 to 60% of itself, and typically moves a centre by 0.1 eV, or by 0.3 for an early metal's d and 0.7 for a metal's p."}, "notes": ["Our DFT code projects the states on free atoms' orbitals, made orthogonal by Löwdin's method, and our own script averages over energy, so counts and shares are approximate.", "A shell's centre is the mean energy of the middle 80% of its filled states, over all its element's atoms, and its marks are the means around their 10% and 90% points. Its count includes its share of the bonds, so a formally empty shell has one too.", "Energies are from the valence-band top, and states are counted down to −12 eV, or −17 for Nb 4d and Se 4p. A shell may have gaps between its marks, so its centre is a mean and needn't be a level. Weight in a distant band can pull a mark far out, and the centre too.", "The shares of the highest filled and the lowest empty state are means over any states that are degenerate with them. Those within 0.3 eV can differ, since a flatter band nearby can outweigh that state.", "The rest of the states lies in shells that aren't named, such as most elements' outer s, or in no orbital, as between the atoms. Most metals' empty p shells aren't projected on, so their neighbours' counts and shares take in part of that weight.", "These states are calculated without spin–orbit coupling, which would split Se 4p.", "The remaining notes are on the crystal's structure and ground state.", "r²SCAN's large moments can open a gap in a chalcogenide or pnictide of Fe, Co or Ni that is really a metal, as FeSe is, though a real gap may also be over twice as wide.", "r²SCAN can choose the wrong magnetic order, or give one to a crystal that really has none.", "r²SCAN puts the magnetic metals Cr, Fe and Co too low in energy beside many of their compounds, so this crystal's energy above the hull may be too high."], "values": {"filled_shells": {"Co 3d": {"electrons_per_atom": 7.8, "centre_eV": -2.31, "lower_mark_eV": -4.5, "upper_mark_eV": -0.7}, "Nb 4d": {"electrons_per_atom": 4.1, "centre_eV": -3.28, "lower_mark_eV": null, "upper_mark_eV": -0.8}, "Se 4p": {"electrons_per_atom": 4.6, "centre_eV": -3.69, "lower_mark_eV": -5.5, "upper_mark_eV": -1.5}}, "shares_within_0.3_eV_of_the_valence_band_top_percent": {"Co 3d": 51, "Nb 4d": 29, "Se 4p": 16, "the rest": 4}, "shares_within_0.3_eV_of_the_conduction_band_bottom_percent": {"Nb 4d": 66, "Se 4p": 17, "Co 3d": 10, "the rest": 6}, "shares_of_the_highest_filled_state_percent": {"Co 3d": 51, "Nb 4d": 33, "Se 4p": 12, "the rest": 4}, "shares_of_the_lowest_empty_state_percent": {"Nb 4d": 73, "Se 4p": 14, "Co 3d": 7, "the rest": 7}}, "structure": {"cell": {"a": 7.792, "b": 3.637, "c": 9.474, "beta": 110.8}, "sites": [["Na", "2e", 0.2379, 0.25, 0.2176], ["Co", "2e", 0.4156, 0.25, 0.8953], ["Nb", "2e", 0.7936, 0.25, 0.3193], ["Se", "2e", 0.4262, 0.25, 0.6496], ["Se", "2e", 0.7481, 0.25, 0.0396], ["Se", "2e", 0.937, 0.25, 0.6298]], "relaxed_in": "r²SCAN", "starting_structure": "a calculated one from the Alexandria database"}, "ground_state": {"method": "r²SCAN", "program": "our DFT code", "energy_above_hull_meV_per_atom": 17, "magnetic_order": "antiferromagnetic"}, "notes_on_the_results": {"notes": ["Part of Nb 4d lies far down, among the s bands, which pull its lower mark down to −8.2 eV, so that isn't given as a value."]}, "run_times": {"this_property": ["Our DFT code, r²SCAN single point with density of states (24 atoms, 96 k-points, 360-point k-mesh for the density of states, spin-polarised): 14 min on 16 vCPUs (Intel Xeon)."]}}